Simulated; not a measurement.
{"formula": "Li4ZnBr6", "space_group": "Cc", "property": "relaxed structure and formation energy", "method": {"name": "r²SCAN+rVV10", "program": "dft"}, "notes": ["The hull is built from a list of measured and predicted phases of these elements, in the same method. Most of those were relaxed by a learned potential and then loosely by DFT, which in a few left the potential's cell as it was.", "A label such as Li1 counts that element's sites, in the structure's order.", "The formation energy is relative to bcc Li, hcp Zn and solid Br₂.", "Our list of phases has no other structure of this formula, so none was compared.", "The gap of a halide in r²SCAN+rVV10 is typically 25 to 35% too narrow, by our tests."], "caution": "Some of these results are doubtful; see the notes after them.", "values": {"formation_energy_eV_per_atom": -1.496, "energy_above_hull_meV_per_atom": 43, "cohesive_energy_eV_per_atom": 3.05, "band_gap_eV": 4.74, "gap_is_direct": true, "least_direct_gap_eV": 4.74, "density_g_per_cm3": 3.37, "volume_Å3_per_atom": 25.62, "magnetic_order": "none", "dimensions_of_bonding": 3, "is_polar": true, "nearest_neighbours_Å": {"Zn–Br": 2.35, "Li–Br": 2.54}, "neighbours": {"Li1 and Li3": "5 Br at 2.58 to 2.98 Å [LiBr₅ trigonal bipyramid]", "Li2 and Li4": "4 Br at 2.54 to 2.67 Å [LiBr₄, with angles of 85 to 124°]", "Zn": "4 Br at 2.35 to 2.41 Å [ZnBr₄ tetrahedron, angles 103 to 122°]", "Br1 and Br5": "1 Zn at 2.37 to 2.41 Å and 3 Li at 2.62 to 2.98 Å", "Br2 and Br3": "1 Zn at 2.35 to 2.39 Å and 2 Li at 2.55 to 2.66 Å", "Br4 and Br6": "4 Li at 2.54 to 2.64 Å"}, "shortest_distances_of_other_pairs_Å": {"Li–Zn": 3.37, "Li–Li": 3.63}, "lowest_mixture_of_other_formulas": [{"formula": "Li2ZnBr4", "space_group": "Pnma", "share_of_atoms": 0.636, "formation_energy_eV_per_atom": -1.426, "structure_is_from": "the Materials Project"}, {"formula": "LiBr", "space_group": "Fm-3m", "share_of_atoms": 0.364, "formation_energy_eV_per_atom": -1.736, "structure_is_from": "the Materials Project"}], "energy_above_that_mixture_meV_per_atom": 43}, "structure": {"cell": {"a": 12.339, "b": 7.409, "c": 12.93, "beta": 107.5}, "sites": [["Li", "4a", 0, 0.0417, 0], ["Li", "4a", 0.1584, 0.2601, 0.3214], ["Li", "4a", 0.3186, 0.3318, 0.6677], ["Li", "4a", 0.3452, 0.1185, 0.965], ["Zn", "4a", 0.0849, 0.2272, 0.7388], ["Br", "4a", 0.1964, 0.0069, 0.1896], ["Br", "4a", 0.1352, 0.2432, 0.9292], ["Br", "4a", 0.137, 0.5045, 0.6724], ["Br", "4a", 0.335, 0.2228, 0.4831], ["Br", "4a", 0.3969, 0.3397, 0.1303], ["Br", "4a", 0.4641, 0.2803, 0.8574]], "relaxed_in": "r²SCAN+rVV10", "before_relaxation": {"source": "a calculated one from the Alexandria database", "space_group": "Cc", "cell": {"a": 12.997, "b": 7.636, "c": 13.133, "beta": 108.74}, "sites": [["Li", "4a", 0, 0.0679, 0], ["Li", "4a", 0.1484, 0.2777, 0.3457], ["Li", "4a", 0.3417, 0.3954, 0.6914], ["Li", "4a", 0.348, 0.1052, 0.9944], ["Zn", "4a", 0.0838, 0.2303, 0.755], ["Br", "4a", 0.142, 0.0408, 0.1966], ["Br", "4a", 0.1481, 0.2345, 0.9481], ["Br", "4a", 0.1528, 0.4899, 0.6964], ["Br", "4a", 0.3332, 0.2413, 0.507], ["Br", "4a", 0.3888, 0.2714, 0.1767], ["Br", "4a", 0.4591, 0.2803, 0.8833]]}}, "notes_on_the_results": {"notes": ["DFT reaches this structure both by itself and after a learned potential has taken the relaxation's first steps. No distortion of lower symmetry was looked for, except any that an order of spins or orbitals brings, so the crystal may be unstable against one.", "The crystal's relaxation moved far from the starting structure.", "Through its 4 to 5 Br, each Li shares edges with 0 to 2 Li and 0 to 1 Zn, and corners with 7 to 9 Li (Li–Br–Li 95 to 147°) and 1 to 2 Zn. Through its 4 Br, Zn shares edges with 2 Li, and corners with 6 Li.", "No moments survive from a start with parallel spins.", "The band gap is direct, at Γ."], "on_the_method": {"known_error": "On compounds with a large volume per atom in our tests, it missed measured formation enthalpies by 0.06 eV per atom and volumes by 1.7% on average. Its competing phases and elements may have used any of our builds. Put on one zero, their energies agreed within 0.13 meV per atom in nine of ten, but about one magnetic run in fifty ended in another state."}}, "run_times": {"relaxation_and_ground_state": ["The learned potential PET-MAD, first guess at the structure, which DFT may not use (22 atoms): 14 s on 4 vCPUs (Intel Xeon).", "r²SCAN+rVV10 single point, 3 runs (22 atoms): from 15 s (72 k-points) to 24 s (18 k-points, spin-polarised) on 16 vCPUs (Intel Xeon), summing to 58 s.", "r²SCAN+rVV10 relaxation, 2 runs (22 atoms): 23 s (18 k-points, 6 steps) and 41 s (15 k-points, 9 steps) on 16 vCPUs (Intel Xeon).", "r²SCAN+rVV10 single point with band energies, 2 runs (22 atoms, 18 k-points): 9 s (bands at 5 k-points) and 37 s (bands at 52 k-points) on 16 vCPUs (Intel Xeon).", "Together these used 46 vCPU-minutes."]}}